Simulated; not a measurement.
{"formula": "Na6Fe2(CO3)4(SO4)", "space_group": "Fddd", "property": "effective masses", "method": {"name": "r²SCAN+U without spin–orbit coupling or phonons, as the bare bands' conductivity masses, averaged over each edge's carriers at 300 K", "program": "The DFT code and BoltzTraP2 26.3.1"}, "notes": ["A carrier's mass is the harmonic mean over directions.", "The distance to the next band is the least at one k-point, among the states within 0.1 eV of the edge.", "The moments are held in their order, which a real crystal may have lost at 300 K. Another order, even of nearly the same energy, can halve or double a heavy mass.", "Values are capped at 50 mₑ. A heavier mass is only rough, and the interpolation's noise can make it far too light.", "These masses can depend strongly on the U, and with the same U two codes differed by a quarter in one of our tests. Real carriers in such a crystal may hop as small polarons, which are left out.", "Coordinates of k are in the reciprocal axes of the conventional cell.", "The remaining notes are on the crystal's structure and ground state.", "In our tests on oxides, the gap in r²SCAN with a U missed measured ones by 0.5 eV on average, and was about as often too wide as too narrow.", "r²SCAN+U can choose the wrong magnetic order, or give one to a crystal that really has none.", "With a U, an order of the d orbitals can distort a crystal far more than it really does."], "caution": "Some of these results are doubtful; see the notes after them.", "structure": {"origin_choice": 2, "cell": {"a": 13.797, "b": 13.896, "c": 13.998}, "sites": [["Na", "16e", 0.4087, 0.125, 0.125], ["Na", "16f", 0.125, 0.4093, 0.125], ["Na", "16g", 0.125, 0.125, 0.4106], ["Fe", "16c", 0, 0, 0], ["C", "32h", 0.0309, 0.0302, 0.221], ["S", "8b", 0.125, 0.125, 0.625], ["O", "32h", 0.0188, 0.0991, 0.2811], ["O", "32h", 0.0292, 0.2679, 0.4022], ["O", "32h", 0.0628, 0.0633, 0.5637], ["O", "32h", 0.1022, 0.2792, 0.018]], "relaxed_in": "r²SCAN+U (U = 2.5 eV on Fe)", "starting_structure": "a calculated one from the Materials Project"}, "values": {"electron_mass_mₑ": 15, "electron_masses_by_direction_mₑ": {"along b": 10, "along c": 11, "along a": "over 50"}, "electron_density_of_states_mass_mₑ": 11, "effective_density_of_conduction_states_at_300_K_per_cm3": 9.2e+20, "conduction_bottom_at": "zone-boundary point k = (1, 0, 0)", "distance_to_the_next_conduction_band_of_its_spin_eV": 0.0, "hole_mass_mₑ": 26, "hole_masses_by_direction_mₑ": {"along c": 17, "along b": 18, "along a": "over 50"}, "hole_density_of_states_mass_mₑ": 17, "effective_density_of_valence_states_at_300_K_per_cm3": 1.8e+21, "valence_top_at": "zone-boundary point k = (0.5, 0.5, 0.5)", "distance_to_the_next_valence_band_of_its_spin_eV": 0.0}, "ground_state": {"method": "r²SCAN+U", "program": "dft", "energy_above_hull_meV_per_atom": 0, "magnetic_order": "antiferromagnetic"}, "notes_on_the_results": {"notes": ["Electrons, whose edge lies at the zone-boundary point k = (1, 0, 0): 10.4 mₑ along b, 10.8 along c and 170 along a, with a harmonic mean of 15.4. Their density-of-states mass, with all bands and valleys, is 11.1 mₑ. At the edge's own wavevector, the next band of its spin lies 0.11 eV higher. Among the states within 0.1 eV of the edge, that vertical distance falls to zero.", "The valence band comes within 0.02 eV of its top at the zone-boundary point k = (1, 0, 0) too.", "Holes, whose edge lies at the zone-boundary point k = (0.5, 0.5, 0.5): 17.4 mₑ along c, 17.5 along b and 6700 along a, with a harmonic mean of 26.1. Their band comes within 0.02 eV of that edge at the zone-boundary point k = (1, 0, 0), where the gap counts as direct. Their density-of-states mass, with all bands and valleys, is 17.1 mₑ. At the edge's own wavevector, the next band of its spin lies 0.12 eV lower. Among the states within 0.1 eV of the edge, that vertical distance falls to zero.", "A check of the slopes at some points suggests that the interpolation makes the holes about 10% too heavy.", "The remaining notes are on the crystal's structure and ground state.", "The crystal's relaxation began in space group Fd-3 with 58 atoms in the primitive cell, and didn't keep that symmetry."], "on_the_method": {"known_error": "We have no test on magnets or on bands as narrow as its electrons' and holes', whose masses depend strongly on the functional and the U, and whose real carriers often hop as small polarons."}}, "run_times": {"this_property": ["r²SCAN+U single point with band energies, 6 runs (58 atoms, 4×4×4 k-mesh, spin-polarised): from 46 s (bands at 1 k-point) to 4.5 min (bands at 320 k-points) on 16 vCPUs (AMD EPYC), summing to 16 min.", "BoltzTraP2, band interpolation and Boltzmann transport (58 atoms, 14 bands, 202 irreducible k-points): 6 s on 4 vCPUs (AMD EPYC).", "Together these used 4.2 vCPU-hours."]}}